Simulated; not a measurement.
{"material": "amorphous SiO₂/largely crystalline HfO₂ with an oxide layer of 75% Ta and 25% Ca", "family": "dipole layers between amorphous silica and largely crystalline hafnia", "design": {"dopant": "Ca", "codopant": "Ta", "share": 75}, "added_cations_1e14_per_cm2": {"Ca": 1.81, "Ta": 5.44}, "method": "Learned potentials made this structure. NEP89 quenched the two films, and PET-MAD relaxed them, and then, with every mass set to 25 u, melted the middle of the stack at 5000 K, held it at 3200 K for 4.5 ps, cooled it to 1400 K in 9 ps and then to 100 K, and relaxed it. r²SCAN at 500 eV (PAW, Γ point, dipole correction) then relaxed it for up to 12 steps, towards 0.12 eV/Å. Atoms tagged 0 stayed where the potentials put them, and those tagged 2 moved as one body. The undoped stacks' and crystalline oxides' values were calculated beforehand in the DFT code, with the same PAW files. A threshold shift is the vacuum step of a blank, which is the same stack with a layer of HfO₂, less this stack's.", "check_against_measurements": "This method missed its check: for six elements, differences between mean shifts were 0.32 V off, where 0.25 was allowed and predicting no change gives 0.44. That supports a large change's direction, and not its size. The other quantities are unchecked. No measured shift was compared for Ca.", "limits": "There is no silicon channel, gate metal or fixed charge, and the layer was put at the interface by hand. The potentials have no explicit long-range electrostatics. PET-MAD's energies favour large dipoles more than r²SCAN's do, so it probably exaggerates differences between layers. The slab's free faces can set its gap. The melt's height is fixed by an assumed volume for each oxide, which the added thickness mostly repeats.", "note": "This is one small glass. Its step scatters from glass to glass by 0.6 to 1.2 V, depending on the layer, so only the mean of many is a prediction. A state's shares are as the DFT code divides it among the atoms, and another division would give other shares.", "zero_of_the_shifts": "The blank only adds HfO₂ to HfO₂, which should shift nothing, yet its vacuum step lies 0.26 ± 0.05 V from that of the stack with no layer, for an unknown cause. So the zero of these shifts is unsure by about that much, and those from the blank were mostly more negative than the measured ones.", "threshold_shift_of_all_cells_V": {"mean": -0.268, "standard_error": 0.07, "cells": 128, "mean_from_the_stack_with_no_layer": -0.003}, "r2SCAN": {"vacuum_step_hafnia_less_silica_eV": -1.012, "slab_gap_eV": 3.541, "highest_filled_state_shares": {"O": 0.92, "Si": 0.0, "Hf": 0.04, "Ta": 0.02, "Ca": 0.01}, "lowest_empty_state_shares": {"O": 0.39, "Si": 0.0, "Hf": 0.57, "Ta": 0.04, "Ca": 0.0}, "threshold_shift_V": -0.508, "largest_force_left_eV_per_angstrom": 0.503, "dopants": {"Ca": {"effective_coordination_number": 5.2, "oxygen_bond_angstrom": 2.324, "share_of_its_oxygens_on_Si": 0.27, "share_of_its_oxygens_on_Hf": 0.36}, "Ta": {"effective_coordination_number": 4.53, "oxygen_bond_angstrom": 1.902, "share_of_its_oxygens_on_Si": 0.09, "share_of_its_oxygens_on_Hf": 0.57}}, "Si_O_Si_bridges": 47, "oxygens_on_one_Si": 2, "O_O_bonds": 0}, "structure_from_the_learned_potentials": {"cell_angstrom": [10.5, 10.5, 30.0], "elements": "O Si O Si O O O Si O O Si Si O O Si Si O Si O Si O O O O O O Si O O Si Si O Si O O O O O O O O O Si O Si Si Si Si O O O O O O O O Si Si O O O O Si Si O O Si O O O O Si O O Hf O Hf O O O O O O O Hf Hf O Hf O O O O O O O O O O O Hf O Hf O O O Hf Hf O Hf O Hf O O O O Hf O O O O O Hf Hf Hf O Hf O Hf O O O O O Hf Hf O Hf Hf Hf O Hf O Hf O O O O O Ta Ta Ta O O O O O O O O O Ta O Ca Ta O O Ta Ca O", "tags": "1001101011100111000101100011100111001000000110010111100010001011001111101211211111111112221221112222222121112221222121212221111122212112222111221111111111111111111111111", "positions_angstrom": [[6.291, 1.714, 12.22], [8.084, 5.656, 6.843], [2.458, 1.23, 8.04], [1.008, 1.534, 12.128], [4.084, 6.133, 10.173], [4.621, 7.228, 5.748], [2.416, 3.12, 10.105], [8.967, 0.831, 7.428], [4.044, 7.182, 12.508], [5.945, 8.309, 10.965], [2.931, 3.482, 11.593], [7.81, 8.662, 7.045], [7.625, 8.585, 8.678], [8.322, 6.442, 10.903], [3.114, 6.378, 11.468], [6.646, 9.251, 9.836], [8.011, 5.58, 8.472], [2.859, 3.557, 6.01], [8.404, 7.239, 6.516], [7.523, 5.517, 11.981], [5.014, 1.647, 7.486], [5.657, 8.884, 13.645], [8.508, 2.164, 11.122], [6.356, 9.006, 6.413], [0.539, 3.223, 8.208], [4.599, 8.04, 8.212], [5.899, 2.97, 11.25], [2.42, 2.228, 12.552], [6.582, 6.503, 12.814], [5.016, 5.669, 6.162], [3.93, 6.607, 8.638], [7.491, 10.34, 10.689], [1.239, 7.392, 9.462], [2.478, 4.976, 11.996], [9.648, 1.973, 6.479], [4.716, 5.544, 7.74], [9.624, 4.305, 10.239], [10.43, 6.488, 9.196], [6.643, 5.344, 6.078], [5.637, 10.237, 9.002], [2.336, 6.854, 8.396], [2.965, 3.714, 7.622], [6.07, 1.26, 8.633], [6.736, 4.351, 11.179], [5.575, 7.759, 12.486], [10.417, 3.417, 6.689], [4.815, 8.59, 6.682], [9.808, 9.902, 12.865], [9.85, 0.458, 8.722], [9.924, 9.522, 11.267], [8.478, 0.34, 13.053], [0.999, 0.921, 10.629], [1.83, 7.232, 10.971], [3.967, 4.629, 5.416], [7.546, 1.38, 7.986], [0.984, 8.976, 9.288], [7.656, 0.964, 11.819], [3.644, 0.997, 6.898], [3.87, 9.921, 6.467], [9.304, 4.615, 6.459], [4.489, 3.459, 11.754], [1.226, 3.705, 5.707], [9.093, 5.732, 9.662], [9.311, 3.488, 11.573], [8.76, 9.914, 6.64], [3.258, 1.998, 5.651], [0.139, 10.202, 9.93], [4.986, 8.906, 16.932], [5.872, 2.363, 9.769], [0.001, 5.207, 15.197], [0.614, 0.361, 13.157], [2.073, 2.758, 8.574], [5.396, 6.083, 16.272], [3.289, 9.145, 22.763], [6.722, 2.585, 16.38], [8.348, 7.948, 20.861], [1.536, 8.03, 23.048], [10.356, 8.216, 19.273], [3.263, 2.568, 18.987], [3.175, 7.737, 18.877], [1.55, 5.25, 20.567], [8.654, 5.447, 20.428], [5.073, 2.236, 20.857], [7.888, 4.628, 16.549], [3.13, 1.311, 20.499], [3.334, 6.377, 20.446], [3.641, 10.215, 19.469], [10.287, 0.118, 24.151], [8.536, 4.215, 24.577], [5.035, 4.214, 24.584], [1.355, 0.124, 20.6], [8.538, 1.409, 24.526], [1.539, 9.469, 24.575], [5.003, 7.742, 20.831], [2.042, 4.1, 16.867], [3.465, 5.098, 18.776], [10.286, 9.145, 22.762], [8.535, 9.467, 24.577], [5.036, 6.658, 24.527], [3.288, 5.365, 24.153], [10.284, 1.368, 22.566], [3.289, 0.114, 24.154], [1.534, 6.659, 24.52], [8.567, 2.447, 20.959], [1.533, 1.41, 24.523], [10.303, 1.492, 20.46], [10.352, 6.442, 20.355], [0.061, 2.85, 12.377], [6.787, 0.116, 24.153], [3.289, 3.895, 22.762], [8.535, 2.779, 23.051], [8.98, 0.31, 19.502], [6.783, 3.896, 22.764], [3.288, 1.368, 22.571], [5.037, 9.466, 24.58], [1.698, 3.938, 18.97], [6.781, 6.619, 22.571], [0.405, 7.73, 16.284], [6.784, 9.147, 22.761], [6.48, 5.15, 18.687], [10.286, 6.617, 22.567], [8.535, 8.03, 23.051], [6.785, 5.364, 24.155], [1.681, 9.118, 19.282], [6.557, 2.363, 18.739], [8.388, 8.846, 19.062], [1.661, 7.773, 20.964], [4.974, 8.789, 18.946], [1.539, 4.217, 24.577], [3.288, 6.618, 22.569], [5.04, 1.409, 24.529], [0.243, 2.381, 18.627], [8.538, 6.656, 24.521], [5.057, 3.728, 19.188], [6.817, 6.251, 20.447], [10.288, 3.893, 22.762], [5.037, 8.028, 23.052], [1.538, 2.779, 23.05], [10.288, 5.365, 24.15], [2.686, 6.444, 15.977], [6.988, 1.32, 20.298], [6.659, 7.566, 18.781], [5.036, 2.778, 23.054], [6.785, 1.37, 22.569], [7.104, 3.038, 14.625], [0.395, 5.534, 18.369], [4.932, 3.49, 17.063], [8.702, 7.338, 17.591], [0.967, 5.899, 16.524], [10.19, 1.092, 17.195], [5.102, 9.799, 15.298], [6.157, 0.692, 15.807], [8.684, 4.549, 12.681], [7.624, 7.375, 15.435], [6.551, 10.0, 19.572], [8.978, 9.877, 16.859], [0.484, 1.749, 15.704], [1.52, 2.661, 20.896], [3.533, 0.1, 15.004], [1.013, 10.321, 17.829], [7.12, 6.173, 17.057], [8.598, 2.025, 16.826], [2.608, 2.117, 15.07], [3.858, 4.915, 16.205], [9.688, 8.777, 13.989], [3.727, 4.054, 14.653], [9.19, 8.312, 15.837], [9.24, 3.442, 14.892], [5.066, 5.108, 20.784]]}, "structure_after_r2SCAN": {"cell_angstrom": [10.5, 10.5, 30.0], "elements": "O Si O Si O O O Si O O Si Si O O Si Si O Si O Si O O O O O O Si O O Si Si O Si O O O O O O O O O Si O Si Si Si Si O O O O O O O O Si Si O O O O Si Si O O Si O O O O Si O O Hf O Hf O O O O O O O Hf Hf O Hf O O O O O O O O O O O Hf O Hf O O O Hf Hf O Hf O Hf O O O O Hf O O O O O Hf Hf Hf O Hf O Hf O O O O O Hf Hf O Hf Hf Hf O Hf O Hf O O O O O Ta Ta Ta O O O O O O O O O Ta O Ca Ta O O Ta Ca O", "tags": "1001101011100111000101100011100111001000000110010111100010001011001111101211211111111112221221112222222121112221222121212221111122212112222111221111111111111111111111111", "positions_angstrom": [[6.343, 1.718, 12.281], [8.084, 5.656, 6.843], [2.458, 1.23, 8.04], [1.074, 1.616, 12.01], [4.098, 6.134, 10.169], [4.621, 7.228, 5.748], [2.43, 3.166, 10.086], [8.967, 0.831, 7.428], [4.082, 7.247, 12.473], [5.999, 8.282, 10.916], [2.982, 3.507, 11.563], [7.81, 8.662, 7.045], [7.625, 8.585, 8.678], [8.341, 6.451, 10.895], [3.146, 6.404, 11.468], [6.678, 9.283, 9.837], [8.011, 5.58, 8.472], [2.859, 3.557, 6.01], [8.404, 7.239, 6.516], [7.599, 5.494, 11.988], [5.014, 1.647, 7.486], [5.898, 8.806, 13.567], [8.687, 2.063, 11.362], [6.356, 9.006, 6.413], [0.539, 3.223, 8.208], [4.599, 8.04, 8.212], [5.957, 2.945, 11.269], [2.536, 2.183, 12.476], [6.574, 6.42, 12.784], [5.016, 5.669, 6.162], [3.93, 6.607, 8.638], [7.484, 10.417, 10.664], [1.239, 7.392, 9.465], [2.566, 4.992, 12.035], [9.648, 1.973, 6.479], [4.716, 5.544, 7.74], [9.541, 4.254, 10.214], [10.43, 6.488, 9.196], [6.643, 5.344, 6.078], [5.637, 10.237, 9.002], [2.336, 6.854, 8.396], [2.965, 3.714, 7.622], [6.07, 1.26, 8.633], [6.852, 4.279, 11.208], [5.65, 7.717, 12.421], [10.417, 3.417, 6.689], [4.815, 8.59, 6.682], [9.869, 9.883, 12.815], [9.85, 0.458, 8.722], [9.974, 9.552, 11.222], [8.368, -0.059, 13.058], [1.091, 0.918, 10.559], [1.843, 7.227, 10.969], [3.967, 4.629, 5.416], [7.546, 1.38, 7.986], [0.984, 8.976, 9.288], [7.7, 0.904, 11.936], [3.644, 0.997, 6.898], [3.87, 9.921, 6.467], [9.304, 4.615, 6.459], [4.541, 3.478, 11.704], [1.226, 3.705, 5.707], [9.095, 5.713, 9.662], [9.36, 3.511, 11.632], [8.76, 9.914, 6.64], [3.258, 1.998, 5.651], [0.173, 10.222, 9.901], [5.853, 8.514, 16.823], [5.913, 2.339, 9.792], [1.496, 4.209, 14.908], [0.438, 0.611, 13.082], [2.073, 2.758, 8.574], [6.535, 5.757, 16.287], [4.505, 8.658, 22.581], [7.858, 2.094, 16.212], [9.585, 7.464, 20.665], [2.753, 7.544, 22.866], [11.573, 7.675, 19.036], [4.479, 2.086, 18.823], [4.392, 7.239, 18.743], [2.737, 4.779, 20.336], [9.865, 4.965, 20.279], [6.289, 1.75, 20.684], [9.03, 4.085, 16.306], [4.334, 0.831, 20.329], [4.54, 5.889, 20.275], [4.854, 9.712, 19.37], [11.504, -0.37, 23.969], [9.752, 3.728, 24.395], [6.251, 3.728, 24.403], [2.557, -0.353, 20.401], [9.755, 0.922, 24.344], [2.756, 8.982, 24.393], [6.226, 7.26, 20.662], [3.289, 3.565, 16.718], [4.675, 4.613, 18.6], [11.503, 8.658, 22.58], [9.752, 8.98, 24.395], [6.253, 6.171, 24.346], [4.505, 4.878, 23.971], [11.5, 0.881, 22.385], [4.505, -0.373, 23.972], [2.75, 6.172, 24.338], [9.772, 1.945, 20.777], [2.749, 0.924, 24.342], [11.508, 1.004, 20.288], [11.544, 5.966, 20.188], [0.306, 3.044, 12.195], [8.004, -0.372, 23.972], [4.506, 3.408, 22.58], [9.752, 2.292, 22.869], [10.214, -0.187, 19.305], [7.999, 3.409, 22.582], [4.505, 0.881, 22.389], [6.254, 8.979, 24.399], [2.891, 3.432, 18.775], [7.998, 6.132, 22.39], [1.305, 6.937, 15.539], [8.001, 8.66, 22.579], [7.757, 4.643, 18.556], [11.503, 6.13, 22.385], [9.752, 7.543, 22.869], [8.002, 4.877, 23.973], [2.898, 8.619, 19.118], [7.756, 1.876, 18.571], [9.611, 8.36, 18.826], [2.85, 7.291, 20.791], [6.181, 8.312, 18.782], [2.756, 3.73, 24.395], [4.505, 6.131, 22.388], [6.257, 0.922, 24.348], [1.432, 1.858, 18.437], [9.755, 6.169, 24.339], [6.27, 3.241, 19.04], [8.039, 5.796, 20.28], [11.504, 3.406, 22.58], [6.253, 7.541, 22.87], [2.755, 2.292, 22.868], [11.504, 4.878, 23.968], [3.761, 6.02, 16.044], [8.193, 0.827, 20.12], [7.865, 7.094, 18.582], [6.252, 2.291, 22.872], [8.002, 0.883, 22.388], [8.26, 2.376, 14.411], [1.538, 4.973, 18.095], [6.156, 3.103, 16.93], [9.882, 6.783, 17.35], [2.051, 5.276, 16.242], [11.332, 0.525, 17.089], [5.742, 9.604, 15.326], [7.035, 0.31, 15.762], [8.787, 4.616, 12.702], [8.68, 6.788, 15.213], [7.785, 9.513, 19.369], [10.144, 9.277, 16.789], [1.568, 1.184, 15.587], [2.716, 2.184, 20.705], [4.249, 0.075, 15.272], [2.178, 9.74, 17.637], [8.312, 5.631, 16.927], [9.698, 1.408, 16.658], [3.457, 2.107, 14.815], [5.055, 4.547, 16.175], [10.22, 8.728, 13.852], [4.962, 3.829, 14.551], [10.176, 7.797, 15.559], [10.38, 2.721, 14.77], [6.277, 4.636, 20.608]]}, "run_times": ["melt and quench of 2 cells with the learned potential PET-MAD, 64 runs (169 atoms): 2,121 to 4,996 s each on 4 vCPUs (AMD EPYC, Intel Xeon).", "r²SCAN relaxation, 128 runs (169 atoms): 104 to 1,045 s each on 16 vCPUs (AMD EPYC, Intel Xeon).", "HSE06 single point, 4 runs (169 atoms): 406 to 755 s each on 16 vCPUs (AMD EPYC)."]}